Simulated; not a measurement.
{"formula": "Cd4TeSe3", "space_group": "Pmm2", "property": "point defect", "of": {"defect": "Te on Se's site", "site": ["Se", "2g", 0, 0.2585, 0.7789]}, "method": {"name": "HSE06 supercell at one k-point, with the atoms held where r²SCAN+rVV10 left them after a search in PBEsol, and corrected for its size", "program": "VASP 6.6.1, with our DFT code for the band gap and the permittivities, and pydefect 0.10.1 for the correction", "known_error": "This sort of defect wasn't checked systematically, but donors' levels deeper than 0.1 eV were 0.3 eV from measured ones on average, and anion vacancies' 0.5 eV."}, "notes": ["Charges from +2 to −2 were calculated, in a supercell of 48 atoms whose images lie 10.7 Å apart. There, at one mean-value k-point, away from Γ, VASP relaxed 18 defect structures with PBEsol, and then, with r²SCAN+rVV10, the best at each charge that the defect held. A relaxation stops, often at its first step in the second functional, once it is predicted to gain under 4 meV more in the first or 8 meV in the second, and that gain is counted. One that runs out of steps may have up to 50 meV left. The size correction (after Kumagai and Oba) uses a static permittivity of 10.1 to 10.2 by axis. Of two sites it is on the one that is lowest at a charge of 0, by 0.04 eV in PBEsol. Its other charges were started only there, and on another site its levels may differ.", "An electron that might trap itself beside it wasn't sought. Only the nearest neighbours are listed, so longer bonds may be left out.", "The remaining notes are on the crystal's structure and ground state.", "Without spin–orbit coupling, a narrow gap in r²SCAN+rVV10 of a compound of Sb, Te, Hg or Tl can be too wide as well as too narrow.", "With spin–orbit coupling a gap in r²SCAN+rVV10 is usually too narrow, so it needn't be nearer the real one than the gap without."], "structure": {"cell": {"a": 4.391, "b": 8.786, "c": 6.187}, "sites": [["Cd", "1a", 0, 0, 0], ["Cd", "1b", 0, 0.5, 0.038], ["Cd", "2h", 0.5, 0.2616, 0.5377], ["Te", "1c", 0.5, 0, 0.2792], ["Se", "1d", 0.5, 0.5, 0.278], ["Se", "2g", 0, 0.2585, 0.7789]], "relaxed_in": "r²SCAN+rVV10", "starting_structure": "a calculated one from the Materials Project"}, "values": {"host_band_gap_eV": 1.28, "stable_charges": [0], "transition_levels": []}, "ground_state": {"method": "r²SCAN+rVV10", "program": "our DFT code", "energy_above_hull_meV_per_atom": 8, "magnetic_order": "none"}, "notes_on_the_results": {"notes": ["VASP then ran HSE06 on one of the defect's structures and on the perfect cell, with the atoms held. Those are the states that were stable in r²SCAN or might become so, and the hybrid hasn't tested any other charge. The valence-band top is the perfect cell's highest level, moved by r²SCAN's step from its k-point to the true top, and the gap of 1.3 eV is HSE06's by our DFT code. These values leave out spin–orbit coupling, which narrows the ground state's gap by 0.12 eV.", "The defect is neutral at every Fermi level, with no level found in the gap. No positive state was found to be stable in the gap. No negative state was found to be stable in the gap.", "Counting from the valence-band top, the study from r²SCAN+rVV10's energies, in the same gap, has no level in the gap.", "At a charge of 0, it has 4 Cd at 2.79 Å, where Se had 4 Cd at 2.66 Å."]}, "run_times": {"this_property": ["Our DFT code, r²SCAN single point, 2 runs (8 atoms): 9 s (54 k-points) and 18 s (144 k-points) on 4 vCPUs (Intel Xeon 6975P-C).", "Our DFT code, r²SCAN single point with band energies, 3 runs (8 atoms): from 12 s (96 k-points, bands at 4 k-points) to 24 s (108 k-points, bands at 4 k-points) on 4 vCPUs, summing to 55 s.", "Our DFT code, HSE06 single point (8 atoms, 90 k-points): 1.7 min on 16 vCPUs (AMD EPYC).", "Our DFT code, r²SCAN DFPT Γ-point phonons, permittivity and Born charges with their ground state (8 atoms, 96 k-points, 350-point k-mesh for the density and further k-points of its own for the field's response): 2.7 min on 16 vCPUs (Intel Xeon).", "pydefect, finite-size charge corrections, 14 runs: 2 to 3 s each on 4 vCPUs (AMD EPYC), summing to 31 s.", "Its runs, timed or not, include those on the perfect crystal, and the semilocal search for the defect's structures."]}}